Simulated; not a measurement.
{"material": "HfIr₃ on ZnO(0001)", "family": "contacts to zinc oxide and gallium oxide", "design": {"semiconductor": "ZnO", "face": "(0001)", "contact": "HfIr3"}, "name": "HfIr₃ on ZnO(0001)", "semiconductor": "ZnO", "semiconductor_face": "(0001)", "contact": "HfIr3", "contact_structure": "relaxed from COD 1522740", "contact_space_group": "Pm-3m", "spin": "none, so any magnetic order is left out", "terminating_element": null, "segregated_element": null, "method": "Periodic cells of alternating semiconductor and contact, each with two interfaces and its own orientation of the contact, which takes the strain. The learned potential PET-MAD chose each cell's endings and arrangement. Our DFT code then relaxed all but the semiconductor's middle in r²SCAN (PAW, 480 eV). A barrier joins r²SCAN's Fermi level to the bulk's HSE06 band edges through the electrostatic potential in that middle, with spin–orbit coupling in the valence edge. It is the named face's, and the interface energy is the mean of that face's and the opposite one's. The interface energy is against the bulk semiconductor and the strained contact, whose strain energy is the learned potential's, at the chemical potentials given, which are in the middle of any range that is left free, and against the pure element for any added atoms. That with no reservoir has each cell at the potentials that favour it least, of those that the two crystals allow. A relaxation has settled once its forces are under 0.12 eV/Å and the next step promises under 0.03 eV, or once they are under 0.35 eV/Å and two steps have gained under 0.03 eV.", "check_against_measurements": {"summary": "This method failed its comparison with measurements on such contacts. Against published electron barriers of 28 contacts on ZnO and β-Ga₂O₃, it was 0.57 eV off (root mean square), and 0.28 eV too low on average. The difference between two contacts was 0.75 eV off, which is worse than the 0.25 eV of predicting none, as it makes barriers vary with the metal far more than measured ones do. Compounds and interface energies are unchecked. That comparison came before the search was made to favour stoichiometric faces, and a rerun of most of its cases was still worse than predicting none. The calculated gaps of ZnO and β-Ga₂O₃ are only 2.50 and 4.19 eV, against a measured 3.35 (as quoted in Allen's thesis, University of Canterbury, 2008) and 4.88 (as quoted by Mock et al., Physical Review B 96, 245205, 2017), so hole barriers are probably too low. So these values are this method's, and aren't known to be a real contact's.", "properties": {}}, "notes": ["on this polar face the barrier is rough, as the potential's slope in the semiconductor's middle is followed in a straight line to the face", "every interface is clean and at 0 K; the search lets the outer 3 to 4 Å of each crystal mix, which for a reactive metal can take up most or all of the contact, as that may be only 11 Å thick", "the search is short and can miss the lowest arrangement, and the barriers have no image lowering or band bending", "the k-mesh is shifted to leave out the zone's centre, so states at a band's very edge aren't sampled; a negative barrier means that the Fermi level lies in the band, and its size is rough", "VASP supplied the band edges' small steps from the k-mesh to the true extrema, and the spin–orbit shift", "in choosing the cells, any more or less O than a stoichiometric face has was priced at whichever end of the semiconductor's range of chemical potentials favours it least", "the search could add or remove outer atoms, so the element that meets the contact needn't be the one that usually ends this face"], "caution": "Some of these results are doubtful; see the notes after them.", "electron_barrier_eV": -0.33, "hole_barrier_eV": 2.83, "hse06_band_gap_eV": 2.5, "interface_energy_J_per_m2": -0.11, "interface_energy_with_no_reservoir_J_per_m2": 1.53, "values_are": "means over the cells", "cells_without_a_result": 0, "barrier_standard_error_eV": 0.27, "barrier_standard_error_is": "from the 0.27 eV by which such a contact's cells usually scatter", "chemical_potentials_against_the_elements_eV": {"Zn": -1.64, "O": -1.64, "Hf": -1.7, "Ir": -0.57}, "cells": [{"contact_face": "(111)", "contact_strains_percent": [0.6, 0.6], "area_angstrom2": 27.3, "formula": "Hf8Ir17O27Zn26", "electron_barrier_eV": -0.33, "hole_barrier_eV": 2.83, "interface_energy_J_per_m2": -0.11, "rough_electron_barrier_at_the_opposite_face_eV": 0.01, "k_mesh": [6, 6, 1], "largest_force_eV_per_angstrom": 0.041, "relaxation_settled": true, "thickest_mixed_layer_angstrom": 2.6, "contact_atoms": 25, "contact_atoms_over_3.6_angstrom_from_the_semiconductors": 14, "structure_from_the_learned_potential": {"lattice_angstrom": [[0.0, 5.61, 0.0], [-4.858, -2.805, 0.0], [-3.217, 3.083, 37.909]], "species": ["Hf", "Ir", "Ir", "Ir", "Ir", "Zn", "Ir", "Hf", "O", "Hf", "O", "O", "Zn", "Zn", "O", "O", "O", "Zn", "Zn", "Zn", "O", "O", "O", "Zn", "Zn", "Zn", "O", "O", "O", "Zn", "Zn", "Zn", "O", "O", "O", "Zn", "Zn", "Zn", "O", "O", "O", "Zn", "Zn", "Zn", "O", "O", "O", "Zn", "Zn", "Zn", "Zn", "O", "O", "Zn", "O", "Zn", "Zn", "O", "O", "Hf", "O", "Zn", "Hf", "Ir", "Ir", "Ir", "Ir", "Ir", "Ir", "Hf", "Hf", "Ir", "Ir", "Ir", "Hf", "Ir", "Ir", "Ir"], "cartesian_positions_angstrom": [[-3.527, 3.195, -15.511], [-1.064, 1.811, -15.473], [-1.097, 4.572, -15.418], [-3.509, 0.363, -15.416], [-2.774, 1.886, -13.288], [-0.562, 0.43, -13.272], [-2.837, -1.074, -13.187], [-0.268, 3.253, -13.115], [-0.08, 3.624, -10.883], [-3.183, 1.863, -10.682], [-1.498, 0.913, -10.422], [-3.193, -1.76, -10.62], [-1.55, 4.656, -10.032], [-4.785, -0.926, -9.95], [-3.281, 1.868, -8.398], [-1.6, 4.649, -8.084], [0.018, 1.895, -8.028], [-1.687, 2.762, -7.505], [-4.819, 2.784, -7.491], [-3.2, 0.062, -7.499], [-3.231, 0.017, -5.548], [0.01, -0.004, -5.542], [-1.637, 2.796, -5.553], [0.001, 1.875, -4.905], [-1.618, 4.67, -4.899], [-3.241, 1.87, -4.872], [0.0, 1.87, -2.929], [-1.619, 4.675, -2.929], [-3.239, 1.87, -2.929], [-3.239, 0.0, -2.296], [0.0, 0.0, -2.296], [-1.619, 2.805, -2.296], [-3.239, 0.0, -0.316], [0.0, 0.0, -0.316], [-1.619, 2.805, -0.316], [0.0, 1.87, 0.316], [-1.619, 4.675, 0.316], [-3.239, 1.87, 0.316], [0.0, 1.87, 2.296], [-1.619, 4.675, 2.296], [-3.239, 1.87, 2.296], [-3.239, 0.0, 2.929], [0.0, 0.0, 2.929], [-1.619, 2.805, 2.929], [-3.24, 0.004, 4.924], [0.002, 0.0, 4.913], [-1.626, 2.806, 4.924], [-0.003, 1.866, 5.508], [-1.615, 4.677, 5.513], [-3.247, 1.872, 5.527], [-4.868, 2.831, 8.162], [-4.86, -0.944, 7.506], [-1.599, 4.681, 7.514], [-1.631, 2.799, 8.068], [-3.265, 1.875, 7.536], [-3.23, -0.016, 8.066], [-3.124, 3.62, 11.126], [-1.545, 2.798, 10.056], [-3.27, -0.047, 10.064], [0.036, 3.697, 10.91], [-4.904, 2.794, 10.23], [-1.761, 0.898, 11.066], [-5.06, 3.45, 13.495], [-2.688, 2.011, 13.28], [-2.661, 4.87, 13.335], [-5.157, 0.632, 13.435], [-1.856, 6.276, 15.637], [-4.282, 2.047, 15.646], [-4.284, 4.868, 15.657], [-1.906, 3.471, 15.633], [-3.464, 0.671, 17.931], [-5.896, -0.731, 17.907], [-5.901, 2.061, 17.9], [-3.471, 3.466, 17.918], [-5.104, 3.469, 20.177], [-2.665, 4.864, 20.17], [-2.678, 2.053, 20.202], [-5.092, 0.661, 20.184]]}, "structure_relaxed_in_r2scan": {"lattice_angstrom": [[0.0, 5.61, 0.0], [-4.858, -2.805, 0.0], [-3.152, 3.062, 37.953]], "species": ["Hf", "Ir", "Ir", "Ir", "Ir", "Zn", "Ir", "Hf", "O", "Hf", "O", "O", "Zn", "Zn", "O", "O", "O", "Zn", "Zn", "Zn", "O", "O", "O", "Zn", "Zn", "Zn", "O", "O", "O", "Zn", "Zn", "Zn", "O", "O", "O", "Zn", "Zn", "Zn", "O", "O", "O", "Zn", "Zn", "Zn", "O", "O", "O", "Zn", "Zn", "Zn", "Zn", "O", "O", "Zn", "O", "Zn", "Zn", "O", "O", "Hf", "O", "Zn", "Hf", "Ir", "Ir", "Ir", "Ir", "Ir", "Ir", "Hf", "Hf", "Ir", "Ir", "Ir", "Hf", "Ir", "Ir", "Ir"], "cartesian_positions_angstrom": [[-3.553, 3.235, -15.58], [-1.091, 1.838, -15.509], [-1.109, 4.606, -15.472], [-3.534, 0.417, -15.47], [-2.772, 1.926, -13.319], [-0.547, 0.453, -13.304], [-2.796, -1.059, -13.268], [-0.282, 3.283, -13.152], [-0.063, 3.615, -10.895], [-3.168, 1.864, -10.712], [-1.497, 0.897, -10.426], [-3.193, -1.795, -10.476], [-1.532, 4.644, -10.02], [-4.798, -0.92, -9.929], [-3.275, 1.83, -8.383], [-1.585, 4.635, -8.059], [0.009, 1.881, -7.997], [-1.698, 2.746, -7.513], [-4.801, 2.767, -7.5], [-3.196, 0.037, -7.506], [-3.227, 0.006, -5.538], [0.015, -0.012, -5.534], [-1.637, 2.788, -5.542], [0.002, 1.868, -4.92], [-1.613, 4.662, -4.912], [-3.239, 1.86, -4.88], [0.0, 1.87, -2.929], [-1.619, 4.675, -2.929], [-3.239, 1.87, -2.929], [-3.239, 0.0, -2.296], [0.0, 0.0, -2.296], [-1.619, 2.805, -2.296], [-3.239, 0.0, -0.316], [0.0, 0.0, -0.316], [-1.619, 2.805, -0.316], [0.0, 1.87, 0.316], [-1.619, 4.675, 0.316], [-3.239, 1.87, 0.316], [0.0, 1.87, 2.296], [-1.619, 4.675, 2.296], [-3.239, 1.87, 2.296], [-3.239, 0.0, 2.929], [0.0, 0.0, 2.929], [-1.619, 2.805, 2.929], [-3.246, -0.001, 4.918], [-0.007, -0.004, 4.906], [-1.632, 2.8, 4.918], [-0.009, 1.862, 5.519], [-1.622, 4.674, 5.522], [-3.254, 1.869, 5.534], [-4.884, 2.82, 8.18], [-4.878, -0.955, 7.507], [-1.619, 4.673, 7.511], [-1.649, 2.79, 8.093], [-3.279, 1.866, 7.529], [-3.245, -0.024, 8.093], [-3.172, 3.614, 11.149], [-1.603, 2.794, 10.075], [-3.314, -0.066, 10.081], [-0.02, 3.674, 10.924], [-4.928, 2.755, 10.204], [-1.808, 0.836, 11.143], [-5.043, 3.463, 13.509], [-2.632, 2.079, 13.288], [-2.618, 4.884, 13.336], [-5.106, 0.654, 13.436], [-1.834, 6.291, 15.635], [-4.253, 2.076, 15.652], [-4.248, 4.88, 15.653], [-1.86, 3.49, 15.644], [-3.438, 0.678, 17.915], [-5.875, -0.722, 17.907], [-5.875, 2.071, 17.909], [-3.446, 3.481, 17.913], [-5.074, 3.482, 20.183], [-2.64, 4.885, 20.173], [-2.647, 2.082, 20.186], [-5.063, 0.674, 20.17]]}}], "notes_on_the_results": {"notes": ["at electron barriers under 0.37 eV the Fermi level is inside r²SCAN's own conduction band, whose electrons may hold the barrier up", "in its cell the two crystals have mixed, so the interface isn't abrupt: the barrier there is that of the mixed layer found, and not of the contact's own crystal and face, and the interface energy includes the heat of that reaction, as far as this thin cell and short search let it go", "the search could add or remove atoms at the chemical potentials given, as if from a reservoir, and the interface energy includes what that gained; had the two crystals been their only source, with pure elements left over, the same cells would give 1.53 J/m², or less if those elements reacted in turn"]}, "run_times": ["structure search with the learned potential PET-MAD, 2 runs (78 to 134 atoms): 461 to 783 s each on 16 vCPUs (AMD EPYC).", "r²SCAN relaxation in our DFT code (78 atoms): 207 s on 16 vCPUs (AMD EPYC).", "r²SCAN single point in our DFT code (78 atoms): 433 s on 16 vCPUs (AMD EPYC)."]}